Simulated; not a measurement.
{"formula": "LaSb", "space_group": "Fm-3m", "property": "thermal expansion", "method": {"name": "the quasi-harmonic approximation to first order (Grüneisen's relation), by finite displacements in r²SCAN+rVV10", "program": "The DFT code for the forces and stresses, with our own scripts for the phonons and their sums", "known_error": "In our test of r²SCAN on 24 metals, mostly elements, the mean coefficient near 300 K was typically 10% from the measured one, and nine in ten were within 27%."}, "notes": ["The phonons are frozen waves at 5 special wavevectors, in supercells of up to 8 atoms, with the crystal pulled and pushed by up to 0.8%.", "The modes and the stiffness are kept as at 0 K, so above 300 K a real crystal's coefficient usually rises further than these do.", "The full quasi-harmonic approximation, which lets the crystal soften as it swells, is no surer than the first order. Here it takes each frequency as a straight line in the strain, which raised its value by 1 to 8% in our test on seven cubic crystals.", "In our test, a finer set of wavevectors typically moved the Grüneisen parameter of a group of modes by under 0.1, but by up to 0.4, and its mean frequency by up to 6%.", "Left out are defects, melting and other changes of phase, and any anharmonicity beyond the modes' shift with strain.", "The electrons are smeared by 0.25 eV, which weakens any anomaly that comes from the Fermi surface.", "A mean coefficient is over the directions, and at one temperature unless a range is named. The bulk moduli are Reuss's bound. Those at 0 and 300 K are the static lattice's at those temperatures' volumes, so they have only the softening that comes from swelling. The modes are grouped by frequency, and their Grüneisen parameters are weighted by heat capacity. Those, the thermal pressures and any compliances are at the volume of 0 K with zero-point motion, and the mean coefficient is the thermal pressure over three times the modulus there.", "The values leave out spin–orbit coupling."], "structure": {"cell": {"a": 6.532}, "sites": [["La", "4a", 0, 0, 0], ["Sb", "4b", 0.5, 0.5, 0.5]], "relaxed_in": "r²SCAN+rVV10", "starting_structure": "a measured one from the Crystallography Open Database"}, "values": {"mean_linear_expansion_at_300_K_1e-6_per_K": 9.4, "mean_linear_expansion_by_temperature_1e-6_per_K": {"100 K": 7.7, "200 K": 9.1, "300 K": 9.4, "400 K": 9.5, "500 K": 9.5, "700 K": 9.5, "1000 K": 9.5, "1300 K": 9.4}, "mean_linear_expansion_from_300_to_1000_K_1e-6_per_K": 9.5, "fully_quasi_harmonic_expansion_at_300_K_1e-6_per_K": 9.8, "electrons_part_of_expansion_1e-6_per_K": -0.1, "mean_gruneisen_parameter_at_300_K": 1.37, "mean_frequency_by_third_of_the_modes_cm-1": {"lowest": 69, "middle": 110, "highest": 134}, "gruneisen_parameter_by_third_of_the_modes": {"lowest": 0.7, "middle": 1.6, "highest": 1.8}, "part_of_mean_expansion_by_third_of_the_modes_1e-6_per_K": {"lowest": 1.7, "middle": 3.7, "highest": 4.0}, "thermal_pressure_at_300_K_MPa_per_K": 1.6, "zero_point_swelling_percent_of_volume": 0.24, "volume_at_300_K_Å3_per_atom": 35.15, "density_at_300_K_g_per_cm3": 6.16, "static_bulk_modulus_GPa": 57, "bulk_modulus_at_0_K_GPa": 57, "bulk_modulus_at_300_K_GPa": 55, "heat_capacity_at_constant_pressure_at_300_K_J_per_K_mol_atoms": 24.7, "specific_heat_at_300_K_J_per_g_K": 0.19, "electrons_part_of_heat_capacity_J_per_K_mol_atoms": 0.1}, "measured": ["The measured bulk modulus is 71.5 ± 3 GPa, from the lattice constant under pressure (quoted by Singh et al., Turkish Journal of Physics, 2008).", "Measured: bulk modulus 71.5 GPa.", "Measured: volume 34.17 Å³/atom (diffraction).", "Measured: volume 34.35 Å³/atom (diffraction)."], "ground_state": {"method": "r²SCAN+rVV10", "program": "dft", "energy_above_hull_meV_per_atom": 0, "magnetic_order": "none"}, "notes_on_the_results": {"notes": ["The wavevectors were chosen by the learned potentials PET-MAD and PET-OMat, which give 15.5 and 11.4 × 10⁻⁶/K for the mean coefficient, on structures that the potentials relaxed and DFT didn't. In our tests such a set typically missed a denser one's mean coefficient by 1%, and one time in ten by 4%.", "Modes with a negative Grüneisen parameter cancel 2% of what the rest adds to the mean coefficient.", "In DFT the crystal passes our test of stability at the wavevectors that give these numbers, near the volume that zero-point motion gives it. It is stable throughout the zone in the learned potentials PET-MAD and PET-OMat, on structures that the potentials relaxed and DFT didn't.", "A separate calculation of its harmonic spectrum, by frozen waves, found no imaginary mode at its own wavevectors.", "The remaining notes are on the crystal's structure and ground state.", "Spin–orbit coupling takes the ground state's density of states at the Fermi level from 0.07 to 0.10 per eV per atom."]}, "run_times": {"this_property": ["The learned potential PET-MAD, relaxation, and quasi-harmonic phonons in supercells (2-atom unit cell): 38 s on 4 vCPUs (AMD EPYC).", "The learned potential PET-OMat, relaxation, and quasi-harmonic phonons in supercells (2-atom unit cell): 35 s on 4 vCPUs (AMD EPYC).", "r²SCAN+rVV10 single point, 6 runs (2 atoms, 15×15×15 k-mesh): 9 to 23 s each on 4 vCPUs (Intel Xeon), summing to 88 s.", "r²SCAN+rVV10 single point, 12 runs (8 atoms): from 47 s to 2.0 min (both of those: 112 k-points) on 16 vCPUs, summing to 13 min.", "Together these used 3.7 vCPU-hours."]}}